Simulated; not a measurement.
{"formula": "Th(SO4)(OH)2", "space_group": "Pnma", "property": "band gap under pressure", "method": {"name": "r²SCAN, from cells of slightly less and more volume with the shape and atoms relaxed, at 0 K", "program": "dft", "known_error": "In our tests of r²SCAN on nine mostly stiff crystals without moments, the gap's dE/d ln V was on average 1.0 eV from the measured one and its dE/dP 7 meV per GPa, though a soft crystal's error per GPa can be many times that."}, "notes": ["The slopes leave out spin–orbit coupling, which can change them.", "The remaining notes are on the crystal's structure and ground state.", "The gap in r²SCAN is typically 20 to 30% too narrow, by our tests."], "values": {"gap_slope_with_pressure_meV_per_GPa": 58.8, "gap_slope_with_log_volume_eV": -2.91, "least_direct_gap_slope_with_log_volume_eV": -2.76, "hydrostatic_bulk_modulus_GPa": 49.4}, "structure": {"cell": {"a": 11.752, "b": 6.065, "c": 7.11}, "sites": [["Th", "4c", 0.0633, 0.25, 0.1484], ["H", "8d", 0.1603, -0.0178, 0.8338], ["S", "4c", 0.3609, 0.25, 0.948], ["O", "4c", 0.272, 0.25, 0.0956], ["O", "4c", 0.4735, 0.25, 0.0375], ["O", "8d", 0.0881, 0.5023, 0.8979], ["O", "8d", 0.1539, 0.5516, 0.3297]], "relaxed_in": "r²SCAN", "starting_structure": "a measured one from the Crystallography Open Database"}, "ground_state": {"method": "r²SCAN", "program": "dft", "energy_above_hull_meV_per_atom": 0, "band_gap_eV": 5.82, "band_gap_with_spin_orbit_eV": 5.75, "magnetic_order": "none"}, "notes_on_the_results": {"notes": ["With 2% less and more volume (steps of 0.02 in ln V), and the shape and atoms relaxed, the pressure changes by +1.04 and −0.94 GPa, which is a bulk modulus of 49.4 GPa. Each 1% of volume changes a by 0.53%, b by 0.02% and c by 0.45%.", "The r²SCAN gap changes by +58 meV when squeezed and by −58 meV when stretched, so dE/d ln V is −2.91 eV and dE/dP is 58.8 meV per GPa.", "The least direct gap changes by +55 meV when squeezed and by −55 meV when stretched, so its dE/d ln V is −2.76 eV and its dE/dP is 55.9 meV per GPa."]}, "run_times": {"this_property": ["r²SCAN relaxation in a fixed cell, 6 runs (40 atoms, 72 k-points): from 17 s (4 steps) to 92 s (7 steps) on 16 vCPUs, summing to 5.4 min.", "r²SCAN single point with band energies, 3 runs (40 atoms): from 22 s (16 k-points, bands at 35 k-points) to 41 s (24 k-points, bands at 34 k-points) on 16 vCPUs (Intel Xeon), summing to 96 s.", "Together these used 1.9 vCPU-hours."]}}